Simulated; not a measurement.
{"material": "amorphous Si₂N₂O", "defect": "Cu in place of Si", "method": "These results are calculated by density functional theory, in the hybrid HSE06 unless a key names another functional. The film is modelled by 6 periodic cells, with no surface, which were chosen from 32 for a low energy, a wide gap and few dangling bonds. First the learned potential PET-MAD-S 1.6 quenched 1 from the melt at about 60 K/ps, with springs to keep hot anions from pairing; learned NEP potentials quenched 5 from the melt at about 4 K/ps and a chosen density, with springs against gas molecules, and the learned PET-MAD-S 1.6 annealed those. r²SCAN then aged each by keeping whichever of over 100 local disturbances lowered it, and r²SCAN+rVV10 relaxed it to zero stress. Plain r²SCAN then relaxed its atoms once more. Each site is a random Si atom of a cell. The film only relaxes about the defect, and isn't melted or annealed with it, so an impurity that was there during growth may be bonded otherwise. Our plane-wave PAW DFT code relaxed each charge at fixed volume and spin, first in r²SCAN (500 eV) from distorted starts and from the neighbouring charges' structures, and then in HSE06 (450 eV) from the best of those, at the k-point (¼, ¼, ¼), with Γ too for the band edges. Spin–orbit coupling and zero-point motion are left out. Charged cells have Kumagai and Oba's correction, and vertical levels that of Gake et al., both in our own code, with the film's dielectric constants from perturbation theory in r²SCAN, at Γ in one to three of its cells. A carrier that is trapped away from the defect gets a point charge of its own, even in a neutral cell. Where such a neutral has one pair and no spin, the defect's point charge is shifted by the dipole of the ions' moves. With a distant carrier the correction is rough, and can be off by more than the error stated below.", "known_error": "In our tests, mostly on vacancies, H and main-group guests in oxides and nitrides, a site's thermodynamic level in HSE06 moved by 0.05 eV in VASP at the same structures (root mean square), by 0.2 in a cell four times as large, and by 0.2 with 60% more starts, which moved a mean of six sites by 0.1. Most hardly moved, and a few by 1 eV or more. Those starts moved HSE06's vertical levels by 0.4 eV, and formation energies in both HSE06 and r²SCAN by 0.2, apart from two sites in Si₃N₄. Where we compared them, HSE06's gaps of such cells lay from about 1.5 eV under measured ones (SiO₂ and AlN) to about 1 over (Nb₂O₅), so whether a level near an edge is in a real film's gap isn't settled.", "check_against_measurements": "We found no measured level of an identified defect in an amorphous nitride. In HSE06, eleven vertical levels in amorphous oxides were 0.9 eV from measured absorption, photoemission and detrapping energies (root mean square), which misses our bar of 0.6, though an absorption also has the attraction that these leave out. The error in a change was 1.2 eV, against 2.1 for predicting none. HSE06's thermodynamic levels in two silicate glasses failed against redox potentials in melts: under 80% of pairs were in order, and changes were worse than predicting none. A melt compensates each charge and these cells don't, and the errors follow the defect's charge, by about 1 eV for each unit.", "definitions": "A level is the Fermi level at which two relaxed charges are equal in energy, whatever barrier lies between them. A vertical level keeps the atoms of its first charge, and has no attraction between electron and hole. Each method's edges are its own highest filled and lowest empty levels of the same cell with nothing added. They can be tail states, and they and the film's own traps can lie on the miscoordinated atoms that a fast quench leaves. U is the level at which a charge gains an electron less that at which it loses one. It is given only at sites where every carrier is on or beside the defect, and the spin on the Cu changes in both steps with no bond between anions made or broken, so its mean needn't be the difference of the mean levels. A carrier counts as spread if under about half of it lies in a sphere of 15 atoms' volume. So small a cell can't hold a shallow, hydrogen-like state. A state with no unpaired electron is spin-restricted. Some vertical levels' final states were also tried with two unpaired electrons, of parallel or opposed spins, and the lowest that is on or beside the defect counts. Each method has its own state of each charge, which is the lowest that it found before any correction, except that one with a spread carrier has to be 0.7 eV lower to count, and one with a carrier trapped elsewhere 0.5 eV. Charges that weren't tried can be lower, as the film itself can trap further carriers. A bond is any contact within 0.45 Å of the covalent radii's sum that no third atom bridges at over 80°. But two cations, or two anions, that have two N or O neighbours in common count as bonded only if they share a filled orbital near the gap. Formation energies have the Fermi level at the method's own valence edge, and exchange atoms with fcc Cu and Si. They leave out what the glass itself gained, where undoing the defect shows a gain. If the Cu held all the change, its formal valence would be the charge plus 4. An atom's spin or share is that in its Voronoi cell. Where a state lists contacts between the film's cations, two that have an N or O neighbour in common appear only if they share a filled orbital near the gap. A real bond can be missing from that list.", "charges_tried": ["0", "−1", "−2"], "charges_left_out_as_too_large_for_the_cell": ["−3"], "site": "1 of 6", "place_angstrom": [4.15, 8.36, 6.25], "bonds_of_the_Si_that_was_there_in_r2scan": "N at 1.70, N at 1.71, N at 1.72, N at 1.75 Å", "the_host_cells_atoms_by_number_of_bonds_in_r2scan": {"N": {"3": 44}, "O": {"2": 22}, "Si": {"4": 44}}, "structure_before_relaxing_made_from_the_r2scan_host": {"lattice_angstrom": [[11.022, -0.137, 0.061], [-0.137, 10.921, 0.035], [0.061, 0.035, 10.791]], "positions_angstrom": {"N1": [3.45, 0.89, 3.95], "N2": [7.99, 3.3, 9.17], "N3": [1.53, 9.65, 4.34], "N4": [6.12, 5.06, 7.89], "N5": [3.49, 0.44, 9.02], "N6": [10.26, 2.83, 3.14], "N7": [5.55, 7.4, 6.23], "N8": [6.37, 1.04, 4.39], "N9": [5.03, 4.61, 10.49], "N10": [3.64, 9.05, 10.58], "N11": [4.93, 0.68, 6.58], "N12": [4.88, 2.7, 8.5], "N13": [4.54, 2.79, 2.05], "N14": [6.62, 2.12, 0.44], "N15": [1.38, 8.79, 1.58], "N16": [0.16, 9.2, 6.72], "N17": [6.08, 4.74, 2.17], "N18": [4.64, 6.94, 9.14], "N19": [0.5, 1.02, 10.42], "N20": [4.67, 9.4, 4.94], "N21": [1.73, 7.89, 9.53], "N22": [10.86, 1.03, 7.78], "N23": [0.22, 6.28, 5.93], "N24": [6.95, 2.76, 6.6], "N25": [2.53, 2.38, 7.16], "N26": [7.3, 9.43, 4.46], "N27": [10.36, 9.59, 9.31], "N28": [8.84, 5.11, 7.34], "N29": [10.56, 7.89, 3.03], "N30": [3.05, 0.75, 0.91], "N31": [2.53, 7.8, 6.18], "N32": [8.3, 6.75, 2.13], "N33": [10.37, 7.36, 0.24], "N34": [9.1, 0.98, 10.05], "N35": [9.21, 7.87, 5.26], "N36": [0.75, 1.43, 5.12], "N37": [8.6, 5.72, 10.04], "N38": [2.05, 6.96, 3.7], "N39": [0.64, 3.85, 7.04], "N40": [9.26, 0.19, 4.24], "N41": [9.79, 4.44, 0.94], "N42": [3.1, 6.57, 0.95], "N43": [4.09, 9.12, 7.78], "N44": [10.11, 7.2, 8.21], "O45": [8.88, 10.09, 6.84], "O46": [9.87, 9.85, 1.2], "O47": [10.54, 3.34, 9.5], "O48": [2.37, 10.61, 6.56], "O49": [6.84, 0.93, 8.58], "O50": [6.06, 7.17, 3.55], "O51": [3.49, 4.93, 3.18], "O52": [5.25, 3.57, 4.64], "O53": [3.29, 4.76, 8.22], "O54": [2.64, 5.07, 5.75], "O55": [0.96, 5.16, 2.22], "O56": [7.74, 3.3, 3.99], "O57": [2.48, 2.73, 9.91], "O58": [1.22, 2.88, 1.32], "O59": [0.76, 0.7, 2.84], "O60": [7.61, 0.08, 2.02], "O61": [5.17, 0.2, 2.26], "O62": [9.73, 3.52, 5.61], "O63": [5.55, 10.76, 10.72], "O64": [5.86, 6.99, 0.84], "O65": [9.43, 5.41, 3.97], "O66": [7.38, 7.38, 8.23], "Si67": [5.92, 6.76, 7.84], "Si68": [9.25, 3.81, 4.11], "Si69": [10.39, 4.69, 6.56], "Si70": [5.65, 3.52, 0.91], "Si71": [5.9, 1.73, 7.52], "Si72": [6.59, 2.67, 4.93], "Si73": [6.59, 6.4, 2.18], "Si74": [6.31, 0.56, 1.16], "Si75": [4.82, 4.06, 3.15], "Si76": [1.79, 0.45, 4.12], "Si77": [10.37, 7.54, 6.53], "Si78": [-0.01, 8.1, 9.4], "Si79": [3.89, 10.71, 10.58], "Si80": [7.62, 0.06, 3.66], "Si81": [3.29, 2.1, 8.67], "Si82": [8.79, 9.6, 5.28], "Si83": [3.92, 1.23, 2.32], "Si84": [9.26, 6.14, 0.75], "Si85": [4.81, 4.37, 8.78], "Si86": [4.87, 0.24, 4.88], "Si87": [9.22, 4.12, 10.12], "Si88": [6.03, 8.3, 4.73], "Si89": [10.08, 10.69, 10.61], "Si90": [1.87, 6.44, 5.35], "Si91": [1.65, 9.28, 5.99], "Si92": [9.28, 7.0, 3.66], "Si93": [0.86, 2.12, 6.69], "Si94": [7.5, 4.04, 7.65], "Si95": [10.61, 1.26, 3.86], "Si96": [2.34, 4.12, 7.06], "Si97": [3.67, 10.72, 7.55], "Si98": [4.69, 6.29, 10.82], "Si99": [10.53, 1.73, 9.34], "Si100": [10.69, 8.48, 1.47], "Si101": [2.33, 8.04, 0.41], "Si102": [8.66, 6.42, 8.5], "Si103": [7.6, 1.76, 9.76], "Si104": [0.05, 3.86, 1.82], "Si105": [10.28, 10.24, 7.7], "Si106": [1.23, 8.39, 3.25], "Si107": [1.76, 1.75, 0.3], "Si108": [2.42, 5.86, 2.42], "Si109": [3.47, 8.23, 9.07], "Cu110": [4.15, 8.36, 6.25]}}, "gap_in_hse06_ev": 5.14, "gap_in_r2scan_ev": 4.16, "levels": [{"charges": "0/−1", "above_valence_edge_in_hse06_ev": 1.0, "below_conduction_edge_in_hse06_ev": 4.13, "above_valence_edge_in_r2scan_ev": 0.59}, {"charges": "−1/−2", "above_valence_edge_in_hse06_ev": 2.17, "below_conduction_edge_in_hse06_ev": 2.97, "above_valence_edge_in_r2scan_ev": 1.8, "notes_on_hse06": ["Here the spin changes on the atoms beside the Cu, and hardly on the Cu itself."]}], "vertical_levels": [{"from_charge": "0", "to_charge": "−1", "above_valence_edge_in_hse06_ev": 1.72, "below_conduction_edge_in_hse06_ev": 3.41}, {"from_charge": "−1", "to_charge": "0", "above_valence_edge_in_hse06_ev": 0.35, "below_conduction_edge_in_hse06_ev": 4.78}, {"from_charge": "−1", "to_charge": "−2", "above_valence_edge_in_hse06_ev": 2.92, "below_conduction_edge_in_hse06_ev": 2.21}, {"from_charge": "−2", "to_charge": "−1", "above_valence_edge_in_hse06_ev": 1.46, "below_conduction_edge_in_hse06_ev": 3.67}], "states_in_hse06": [{"charge": "0", "unpaired_electrons": 1, "carriers": "on or beside the defect", "lowest_of_the_charges_tried_at_fermi_levels": "below 1.00 eV", "formation_energy_in_r2scan_ev": 6.84, "bonds_of_the_added_Cu": "N at 1.79, N at 1.81, N at 1.85, N at 2.17 Å", "atoms_with_most_spin": [{"atom": "N20", "spin": 0.76, "from_the_added_atom_angstrom": 2.2, "bonds": "Si at 1.77, Si at 1.79, Cu at 2.17 Å"}], "other_minima": [{"uncorrected_energy_over_this_in_hse06_ev": 0.2, "unpaired_electrons": 3}, {"uncorrected_energy_over_this_in_hse06_ev": 0.26, "unpaired_electrons": 3}], "unpaired_electrons_tried_in_either_method": [1, 3], "starts": {"HSE06": 6, "r²SCAN": 22}, "largest_force_ev_per_angstrom": 0.014, "relaxed_positions_of_atoms_that_moved_over_0.15_angstrom": {"N7": [5.76, 7.56, 6.28], "N16": [0.04, 9.27, 6.63], "N20": [4.7, 9.44, 4.75], "N31": [2.24, 7.77, 6.33], "Cu110": [4.03, 7.99, 6.22]}}, {"charge": "−1", "unpaired_electrons": 2, "carriers": "on or beside the defect", "lowest_of_the_charges_tried_at_fermi_levels": "above 1.00 eV and below 2.17 eV", "formation_energy_in_r2scan_ev": 7.43, "correction_included_in_hse06_ev": 0.22, "bonds_of_the_added_Cu": "N at 1.86, N at 1.89, N at 1.90, N at 2.00 Å", "atoms_with_most_spin": [{"atom": "Cu110", "spin": 0.73}, {"atom": "N20", "spin": 0.49, "from_the_added_atom_angstrom": 2.0, "bonds": "Si at 1.74, Si at 1.75, Cu at 2.00 Å"}, {"atom": "N7", "spin": 0.3, "from_the_added_atom_angstrom": 1.9, "bonds": "Si at 1.73, Si at 1.74, Cu at 1.89 Å"}, {"atom": "N43", "spin": 0.23, "from_the_added_atom_angstrom": 1.9, "bonds": "Si at 1.65, Si at 1.66, Cu at 1.90 Å"}], "other_minima": [{"uncorrected_energy_over_this_in_hse06_ev": 0.13, "unpaired_electrons": 0}], "unpaired_electrons_tried_in_either_method": [0, 2], "starts": {"HSE06": 2, "r²SCAN": 15}, "largest_force_ev_per_angstrom": 0.024, "relaxed_positions_of_atoms_that_moved_over_0.15_angstrom": {"N7": [5.82, 7.48, 6.23], "N20": [4.73, 9.42, 4.76], "N31": [2.25, 7.74, 6.32], "O66": [7.39, 7.4, 8.38], "Cu110": [4.05, 8.14, 6.13]}}, {"charge": "−2", "unpaired_electrons": 1, "carriers": "on or beside the defect", "lowest_of_the_charges_tried_at_fermi_levels": "above 2.17 eV", "formation_energy_in_r2scan_ev": 9.23, "correction_included_in_hse06_ev": 0.98, "bonds_of_the_added_Cu": "N at 1.87, N at 1.88, N at 1.94, N at 2.19 Å", "atoms_with_most_spin": [{"atom": "Cu110", "spin": 0.61}, {"atom": "N7", "spin": 0.13, "from_the_added_atom_angstrom": 1.9, "bonds": "Si at 1.70, Si at 1.74, Cu at 1.88 Å"}, {"atom": "N43", "spin": 0.12, "from_the_added_atom_angstrom": 1.9, "bonds": "Si at 1.64, Si at 1.64, Cu at 1.94 Å"}], "unpaired_electrons_tried_in_either_method": [1], "starts": {"HSE06": 1, "r²SCAN": 13}, "largest_force_ev_per_angstrom": 0.036, "relaxed_positions_of_atoms_that_moved_over_0.15_angstrom": {"N7": [5.87, 7.46, 6.23], "N20": [4.71, 9.44, 4.68], "N31": [2.23, 7.73, 6.31], "O66": [7.4, 7.4, 8.4], "Cu110": [4.08, 8.0, 6.2]}}]}